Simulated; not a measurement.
{"formula": "Bi3AlSb2O11", "space_group": "Pc", "property": "effective masses", "method": {"name": "r²SCAN without spin–orbit coupling or phonons, as the bare bands' conductivity masses, averaged over each edge's carriers at 300 K", "program": "The DFT code and BoltzTraP2 26.3.1"}, "notes": ["A carrier's mass is the harmonic mean over directions.", "The distance to the next band is the least at one k-point, among the states within 0.1 eV of the edge.", "A density-of-states mass gives the effective density of states at 300 K, and can lie under the conductivity mass where a band isn't parabolic.", "Spin–orbit coupling on its heavy atoms can change the masses markedly.", "Coordinates of k are in the reciprocal axes of the conventional cell.", "The remaining notes are on the crystal's structure and ground state.", "With spin–orbit coupling a gap in r²SCAN is usually too narrow, so it needn't be nearer the real one than the gap without."], "caution": "Some of these results are doubtful; see the notes after them.", "values": {"electron_mass_mₑ": 2.9, "electron_masses_by_direction_mₑ": {"along b": 2.6, "at 10° from c": 2.6, "at 10° from the normal to the bc plane": 3.7}, "electron_density_of_states_mass_mₑ": 3.5, "effective_density_of_conduction_states_at_300_K_per_cm3": 1.6e+20, "conduction_bottom_at": "zone-boundary point k = (0.5, 0, −1)", "distance_to_the_next_conduction_band_eV": 0.0, "hole_mass_mₑ": 6.4, "hole_masses_by_direction_mₑ": {"along b": 5.2, "at 9° from the normal to the bc plane": 6.3, "at 9° from c": 8.2}, "hole_density_of_states_mass_mₑ": 5.4, "effective_density_of_valence_states_at_300_K_per_cm3": 3.2e+20, "valence_top_at": "zone-boundary point k = (0.5, 0.5, −1)", "distance_to_the_next_valence_band_eV": 0.0}, "structure": {"cell": {"a": 9.433, "b": 9.49, "c": 13.389, "beta": 134.95}, "sites": [["Bi", "2a", 0, -0.0121, 0], ["Bi", "2a", 0.029, 0.3617, 0.1106], ["Bi", "2a", 0.2232, 0.0876, 0.3558], ["Bi", "2a", 0.4763, 0.486, 0.9782], ["Bi", "2a", 0.6971, 0.1396, 0.1065], ["Bi", "2a", 0.9997, 0.397, 0.3561], ["Al", "2a", 0.1549, 0.2556, 0.7386], ["Al", "2a", 0.3287, 0.2491, 0.07], ["Sb", "2a", 0.4868, 0.409, 0.7302], ["Sb", "2a", 0.4869, 0.0914, 0.7299], ["Sb", "2a", 0.6446, 0.2518, 0.3855], ["Sb", "2a", 0.8476, 0.2464, 0.7378], ["O", "2a", 0.0489, 0.2463, 0.9474], ["O", "2a", 0.2008, 0.348, 0.3356], ["O", "2a", 0.2722, 0.0981, 0.7267], ["O", "2a", 0.2848, 0.4082, 0.7385], ["O", "2a", 0.3237, 0.0414, 0.0714], ["O", "2a", 0.3369, 0.4588, 0.0711], ["O", "2a", 0.3506, 0.2505, 0.5922], ["O", "2a", 0.3475, 0.2574, 0.2227], ["O", "2a", 0.3626, 0.2587, 0.9457], ["O", "2a", 0.6277, 0.2493, 0.5246], ["O", "2a", 0.6171, 0.244, 0.2223], ["O", "2a", 0.6298, 0.2495, 0.8686], ["O", "2a", 0.6492, 0.0394, 0.3903], ["O", "2a", 0.6544, 0.4616, 0.3918], ["O", "2a", 0.6992, 0.407, 0.7284], ["O", "2a", 0.704, 0.0875, 0.7334], ["O", "2a", 0.7866, 0.3557, 0.1289], ["O", "2a", 0.9395, 0.2414, 0.5275], ["O", "2a", 0.9887, 0.1412, 0.1309], ["O", "2a", 0.984, 0.1525, 0.3352], ["O", "2a", 1.0029, 0.3877, 0.7416], ["O", "2a", 1.0153, 0.1124, 0.7441]], "relaxed_in": "r²SCAN", "starting_structure": "a calculated one from the Materials Project"}, "ground_state": {"method": "r²SCAN", "program": "dft", "energy_above_hull_meV_per_atom": 5, "magnetic_order": "none"}, "notes_on_the_results": {"notes": ["The remaining notes are on the crystal's structure and ground state.", "The ground state's band edges weren't searched for again with spin–orbit coupling, so its gap with that may be too wide.", "Without spin–orbit coupling, a wide gap in r²SCAN of an oxide of Bi is typically within about 10% of the measured edge of absorption."], "on_the_method": {"known_error": "We have no test on bands as narrow as its holes', whose masses depend strongly on the functional, and whose real carriers often hop as small polarons."}}, "run_times": {"this_property": ["r²SCAN single point with band energies, 6 runs (68 atoms, 16 k-points): from 25 s (bands at 5 k-points) to 14 min (bands at 320 k-points) on 16 vCPUs (Intel Xeon), summing to 36 min.", "BoltzTraP2, band interpolation and Boltzmann transport (68 atoms, 11 bands, 397 irreducible k-points): 7 s on 4 vCPUs (Intel Xeon).", "Together these used 9.5 vCPU-hours."]}}